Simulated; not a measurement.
{"molecule": "Ag(MeCp)", "what": "How (methylcyclopentadienyl)silver ionises, takes up an electron and breaks into ions, in the gas", "formula": "C6H7Ag", "ligands": {"MeCp": "methylcyclopentadienyl"}, "about": "Each species is calculated as one molecule in vacuum, in its lowest form found. Molecules are chosen to fill series, and some have never been made.", "series": ["The ions of M(MeCp), in the gas", "The ions of AgX, in the gas", "Ions by the loss of MeCp from M(MeCp), in the gas", "Ions by the loss of X from AgX, in the gas"], "method": {"program": "PySCF 2.15.1, with density fitting. Our own code converges most of its orbitals, by direct minimisation, moves the atoms, and does some of its sums in a faster order.", "structures": "Relaxed in ωB97X-D3(BJ) and def2-TZVP (def2-SVP on C and H past 12 atoms), with core potentials beyond Kr, and with diffuse s and p functions for an anion. Differences of its forces gave the harmonic vibrations. Hirshfeld's charges and spins rest on spherical, spin-restricted Hartree–Fock atoms in their ground configurations, with fractional fillings.", "search": "A neutral's shapes, conformers and spins were searched with the learned potential OrbMol-v2, and then with DFT. Each ion was relaxed in its likely spins, first in def2-SVP, from the neutral's structure, from forms that the potential proposed and, with up to 8 atoms, from stretched and bent ones. It's the lowest form that any start reached, even if its bonds changed. Other isomers weren't searched for, and may lie lower.", "energies": "Differences of single points on those structures, with all electrons and scalar relativity (X2C), in x2c-TZVPPall with diffuse s, p and d functions (on H, x2c-TZVPall with a diffuse s). Each electronic state is the lowest found in ωB97X-D3(BJ), and the other methods start from it. Open shells are unrestricted, and so is a singlet where that was found to lower it. The main method is ωB97M-V, whose VV10 term is added after convergence, and B2GP-PLYP is a double hybrid. Each species has the spin that is lowest in ωB97M-V, unless all three other functionals put another lower. PBE0, and r²SCAN more so, tend to spread a hole or an extra electron too widely, which makes such ions too stable. An anion counts only if it holds its electron, in ωB97M-V and at its own structure, since the energy of one that doesn't depends on the basis.", "CCSD(T)": "On BHandHLYP's determinant of the same state, in x2c-QZVPPall with diffuse s to f functions (on H, x2c-TZVPPall with diffuse s and p). The empty orbitals are cut to the natural ones with fillings over about 10⁻⁴, and MP2 adds the rest. The valence is correlated, with the outer core of groups 1 to 12 and the filled d shell of groups 13 and 14. It isn't extrapolated to a complete basis.", "shared_terms": "Every method's value includes the same spin–orbit shift, from two-component X2C with Boettger's screening, in a split-valence basis, with 30% exact and 70% non-collinear Slater exchange, whose spin part is scaled where a transition metal's spin would otherwise change. In tests that scaling itself lowered a state by up to 0.14 eV (2% of an ionisation energy), and which states had it isn't recorded. The shift can also miss much of a degenerate level's lowering, which matters most in small radicals of heavy metals. Adiabatic values and thresholds are for 0 K, with the same unscaled zero-point energies. Vertical ones have none. An affinity is positive where the anion lies below the neutral.", "neutrals_whose_search_was_refined_in_PBE0-D3(BJ)_in_dft": ["Ag(MeCp)", "MeCp"]}, "checks_against_measurements": ["On 24 measured vertical ionisation energies of transition metals' compounds (d⁰ and d¹⁰ halides and oxides, metallocenes and two carbonyls), ωB97M-V is off by a mean of 0.22 eV (2.3%), which passes the limit of 5% that was set beforehand, as do its trends. It had no case like this one, so this counts as unchecked.", "On 23 measured adiabatic ionisation energies of transition metals' compounds (small oxides, carbonyls, Cp compounds and three monofluorides), ωB97M-V is off by a mean of 0.22 eV (2.9%), which passes the limit of 5% that was set beforehand, as do its trends. It had no case like this one, so this counts as unchecked.", "On 36 measured adiabatic electron affinities of transition metals' compounds (mostly oxides and carbonyls, with only two halides), ωB97M-V is off by a mean of 0.20 eV (9.8%), which passes the limit of 12% that was set beforehand, as do its trends. It had no case like this one, so this counts as unchecked.", "On 14 measured vertical detachment energies (two thirds of them of metal halides' closed-shell anions), ωB97M-V is off by a mean of 0.13 eV (2.7%), but that is too few to judge. It gave no value for 1 more. Its mean signed error is -2.0%, and its largest is 0.22 eV. Its differences between related molecules are 17% off, and 5 of the 5 that are clearly not zero have the right sign. The other methods' mean errors are PBE0-D3(BJ) 11.1% on 14, r²SCAN-D4 15.0% on 14, B2GP-PLYP-D3(BJ) 5.4% on 14, CCSD(T) 1.2% on 14.", "On 16 measured thresholds of dissociative ionisation (of halomethanes, three hydrides and three carbonyls), ωB97M-V is off by a mean of 0.25 eV (2.1%), which passes the limit of 3% that was set beforehand, as do its trends. It had no case like this one, so this counts as unchecked.", "Vertical affinities and the other thresholds have no check of their own."], "check_of_the_search": "120 of these molecules, of up to 25 atoms, were drawn at random and calculated again from other starts, with twice the search. Of 63 main-group ones, 59 kept their ionisation energies and adiabatic affinity within 0.05 eV (about 0.5% of an ionisation energy), and in 1 a value changed by over 0.2 eV or only one search found the ion. Of 57 with a transition metal, 54 kept their ionisation energies and adiabatic affinity within 0.05 eV (about 0.5% of an ionisation energy), and in none a value changed by over 0.2 eV or only one search found the ion.", "check_in_a_second_code": "Psi4 1.11 repeated ωB97M-V's single points for 56 small molecules drawn at random, from its own first guess and with no search for the electronic state. Of 99 adiabatic ionisation energies and affinities, 88 agree within 0.02 eV (about 0.2% of an ionisation energy, or 1% of an affinity), and 9 differ by over 0.1 eV. In 8 of those Psi4's total energies are the higher, as they would be if it stopped in a higher state. The median difference is 0.3 meV. ", "doubts": ["Some of these results are doubtful; see the notes after them."], "ionisation": {"vertical_ionisation_energy": {"eV": {"ωB97M-V": 7.18, "PBE0-D3(BJ)": 7.2, "r²SCAN-D4": 7.19, "B2GP-PLYP-D3(BJ)": 7.33, "CCSD(T)": 7.4}, "agreement": "They agree on its sign, and span 0.22 eV (3% of ωB97M-V's).", "of_which_eV": {"spin–orbit": 0.0}}, "adiabatic_ionisation_energy": {"eV": {"ωB97M-V": 6.79, "PBE0-D3(BJ)": 6.83, "r²SCAN-D4": 6.85, "B2GP-PLYP-D3(BJ)": 6.95, "CCSD(T)": 7.03}, "agreement": "They agree on its sign, and span 0.24 eV (4% of ωB97M-V's).", "of_which_eV": {"zero-point": -0.02, "spin–orbit": 0.0}}, "the_ion's_relaxation_from_the_neutral's_structure_in_ωB97M-V_eV": -0.38, "the_orbital_that_is_emptied_in_ωB97M-V": {"percent_on": {"C 2p": 90}, "rms_radius_Å": 1.9, "without_that_electron_it_is_a": "doublet"}}, "attachment": {"vertical_electron_affinity": {"eV": {"ωB97M-V": 1.02, "PBE0-D3(BJ)": 1.08, "r²SCAN-D4": 1.19, "B2GP-PLYP-D3(BJ)": 1.06, "CCSD(T)": 1.13}, "agreement": "They agree on its sign, and span 0.17 eV (17% of ωB97M-V's).", "of_which_eV": {"spin–orbit": 0.0}}, "adiabatic_electron_affinity": {"eV": {"ωB97M-V": 1.21, "PBE0-D3(BJ)": 1.23, "r²SCAN-D4": 1.31, "B2GP-PLYP-D3(BJ)": 1.22, "CCSD(T)": 1.27}, "agreement": "They agree on its sign, and span 0.10 eV (8% of ωB97M-V's).", "of_which_eV": {"zero-point": 0.04, "spin–orbit": 0.0}}, "anion's_vertical_detachment_energy": {"eV": {"ωB97M-V": 1.39, "PBE0-D3(BJ)": 1.44, "r²SCAN-D4": 1.55, "B2GP-PLYP-D3(BJ)": 1.45, "CCSD(T)": 1.52}, "agreement": "They agree on its sign, and span 0.16 eV (12% of ωB97M-V's).", "of_which_eV": {"spin–orbit": 0.0}}, "the_ion's_relaxation_from_the_neutral's_structure_in_ωB97M-V_eV": -0.15, "the_extra_electron's_orbital_in_the_relaxed_anion_in_ωB97M-V": {"percent_on": {"Ag 5s": 80, "C 2p": 10, "beyond the free atoms' filled and partly filled shells": 8}, "rms_radius_Å": 2.4, "without_that_electron_it_is_a": "singlet"}}, "breaking": {"a_threshold_is": "The least energy that an electron has to bring, for two parts at rest in their lowest forms. An ion can appear later than that, since no barrier or rate of breaking is calculated, and attachment happens only at the molecule's resonances, which aren't calculated either. A negative threshold means that the step gives out energy. To break a bond into neutrals or an ion pair, an electron usually has to excite the molecule first, which can take several eV more than the energy given. Only the breaks that are listed were calculated, and another, such as one within a ligand or the loss of H2 or HX, may need less.", "breaks": [{"parts": [{"species": "Ag", "name": "silver atom", "spins": {"Ag": "doublet", "Ag⁺": "singlet", "Ag⁻": "singlet"}, "in_ωB97M-V_eV": {"adiabatic ionisation energy": 7.26, "adiabatic electron affinity": 1.09}}, {"species": "MeCp", "name": "methylcyclopentadienyl radical", "spins": {"MeCp": "doublet", "MeCp⁺": "triplet", "MeCp⁻": "singlet"}, "in_ωB97M-V_eV": {"adiabatic ionisation energy": 8.0, "adiabatic electron affinity": 1.6}}], "thresholds": [{"bond dissociation energy at 0 K": "Ag(MeCp) → Ag + MeCp", "eV": {"ωB97M-V": 1.43, "PBE0-D3(BJ)": 1.33, "r²SCAN-D4": 1.37, "B2GP-PLYP-D3(BJ)": 1.53, "CCSD(T)": 1.51}, "agreement": "They agree on its sign, and span 0.20 eV (14% of ωB97M-V's).", "of_which_eV": {"zero-point": -0.07, "spin–orbit": 0.0}}, {"dissociative ionisation": "e⁻ + Ag(MeCp) → Ag⁺ + MeCp + 2 e⁻", "eV": {"ωB97M-V": 8.7, "PBE0-D3(BJ)": 8.97, "r²SCAN-D4": 9.16, "B2GP-PLYP-D3(BJ)": 9.08, "CCSD(T)": 9.06}, "agreement": "They agree on its sign, and span 0.46 eV (5% of ωB97M-V's).", "of_which_eV": {"zero-point": -0.07, "spin–orbit": 0.01}, "dissociation_energy_of_Ag(MeCp)⁺_into_these_in_ωB97M-V_eV": 1.91}, {"dissociative ionisation": "e⁻ + Ag(MeCp) → Ag + MeCp⁺ + 2 e⁻", "eV": {"ωB97M-V": 9.43, "PBE0-D3(BJ)": 9.24, "r²SCAN-D4": 9.22, "B2GP-PLYP-D3(BJ)": 9.4, "CCSD(T)": 9.59}, "agreement": "They agree on its sign, and span 0.37 eV (4% of ωB97M-V's).", "of_which_eV": {"zero-point": -0.04, "spin–orbit": 0.0}, "dissociation_energy_of_Ag(MeCp)⁺_into_these_in_ωB97M-V_eV": 2.64}, {"dissociative attachment": "e⁻ + Ag(MeCp) → Ag⁻ + MeCp", "eV": {"ωB97M-V": 0.34, "PBE0-D3(BJ)": 0.21, "r²SCAN-D4": 0.15, "B2GP-PLYP-D3(BJ)": 0.38, "CCSD(T)": 0.23}, "agreement": "They agree on its sign, and span 0.23 eV (68% of ωB97M-V's).", "of_which_eV": {"zero-point": -0.07, "spin–orbit": 0.0}, "dissociation_energy_of_Ag(MeCp)⁻_into_these_in_ωB97M-V_eV": 1.55}, {"dissociative attachment": "e⁻ + Ag(MeCp) → Ag + MeCp⁻", "eV": {"ωB97M-V": -0.17, "PBE0-D3(BJ)": -0.21, "r²SCAN-D4": -0.13, "B2GP-PLYP-D3(BJ)": -0.13, "CCSD(T)": -0.15}, "agreement": "They agree on its sign, and span 0.08 eV (47% of ωB97M-V's).", "of_which_eV": {"zero-point": -0.08, "spin–orbit": 0.0}, "dissociation_energy_of_Ag(MeCp)⁻_into_these_in_ωB97M-V_eV": 1.04}, {"ion pair": "e⁻ + Ag(MeCp) → Ag⁺ + MeCp⁻ + e⁻", "eV": {"ωB97M-V": 7.09, "PBE0-D3(BJ)": 7.42, "r²SCAN-D4": 7.66, "B2GP-PLYP-D3(BJ)": 7.43, "CCSD(T)": 7.41}, "agreement": "They agree on its sign, and span 0.57 eV (8% of ωB97M-V's).", "of_which_eV": {"zero-point": -0.08, "spin–orbit": 0.01}}]}], "notes": ["In ωB97M-V the lowest dissociative ionisation here is e⁻ + Ag(MeCp) → Ag⁺ + MeCp + 2 e⁻, at 8.70 eV. It's the lowest in the other methods too.", "In ωB97M-V the lowest dissociative attachment here is e⁻ + Ag(MeCp) → Ag + MeCp⁻, at -0.17 eV. It's the lowest in the other methods too."]}, "structures": [{"species": "Ag(MeCp)", "spin": "singlet", "in_ωB97X-D3(BJ)": {"parts": [{"part": "Ag", "count": 1, "Hirshfeld_charge_e": 0.37}, {"part": "MeCp", "count": 1, "distances_Å": {"Ag–C": [2.166, 2.69, 2.724, 3.317, 3.342]}, "Hirshfeld_charge_e": -0.37}], "zero_point_energy_eV": 2.999, "atoms_Å": "Ag 0.000 0.000 0.000; C -0.548 -2.698 -1.849; C -1.588 -1.821 -2.308; C -3.015 -2.224 -2.561; C -1.050 -0.549 -2.453; C 0.355 -0.588 -2.054; C 0.631 -1.982 -1.707; H -0.677 -3.763 -1.637; H -3.584 -1.403 -3.024; H -3.534 -2.506 -1.628; H -3.072 -3.095 -3.236; H -1.567 0.329 -2.847; H 1.115 0.094 -2.450; H 1.613 -2.380 -1.445"}}, {"species": "Ag(MeCp)⁺", "spin": "doublet", "⟨S²⟩_in_ωB97M-V": 0.76, "spins_relaxed": ["doublet", "quartet"], "starts_relaxed": {"by the learned potential": 18, "by DFT": 4}, "in_ωB97X-D3(BJ)": {"parts": [{"part": "Ag", "count": 1, "Hirshfeld_charge_e": 0.61, "Hirshfeld_spin": 0.02}, {"part": "MeCp", "count": 1, "distances_Å": {"Ag–C": [2.238, 2.721, 2.887, 3.445, 3.521]}, "Hirshfeld_charge_e": 0.39, "Hirshfeld_spin": 0.98}], "zero_point_energy_eV": 2.983, "atoms_Å": "Ag 0.000 0.000 0.000; C 0.655 -3.091 -1.554; C -0.390 -2.146 -1.891; C -1.817 -2.480 -2.128; C 0.231 -0.845 -2.059; C 1.635 -1.051 -1.905; C 1.864 -2.441 -1.561; H 0.485 -4.147 -1.334; H -2.452 -1.587 -2.194; H -2.202 -3.158 -1.351; H -1.899 -3.029 -3.084; H -0.217 -0.031 -2.640; H 2.414 -0.306 -2.092; H 2.841 -2.878 -1.348"}}, {"species": "Ag(MeCp)⁻", "spin": "doublet", "⟨S²⟩_in_ωB97M-V": 0.75, "starts_relaxed": {"by the learned potential": 14, "by DFT": 3}, "in_ωB97X-D3(BJ)": {"parts": [{"part": "Ag", "count": 1, "Hirshfeld_charge_e": -0.21, "Hirshfeld_spin": 0.89}, {"part": "MeCp", "count": 1, "distances_Å": {"Ag–C": [2.423, 2.763, 2.821, 3.265, 3.299]}, "Hirshfeld_charge_e": -0.79, "Hirshfeld_spin": 0.11}], "zero_point_energy_eV": 2.957, "atoms_Å": "Ag 0.000 0.000 0.000; C -0.350 -2.507 -2.061; C -1.387 -1.643 -2.502; C -2.836 -2.018 -2.686; C -0.834 -0.357 -2.671; C 0.555 -0.412 -2.323; C 0.846 -1.763 -1.952; H -0.468 -3.569 -1.818; H -3.363 -1.271 -3.303; H -3.378 -2.085 -1.724; H -2.945 -2.997 -3.187; H -1.372 0.530 -3.022; H 1.290 0.380 -2.489; H 1.828 -2.151 -1.668"}}], "notes_on_the_results": {"doubts": ["ωB97M-V is 0.37 eV from CCSD(T) for e⁻ + Ag(MeCp) → Ag⁺ + MeCp + 2 e⁻, so the main value is unsure.", "The methods disagree on the spin of MeCp⁺: the singlet is lower in ωB97M-V, by up to 0.04 eV. The relaxed MeCp⁺ is taken as the triplet in every method."]}, "run_times": ["ωB97X-D3(BJ) relaxations of a neutral species, with its vibrations, and its single points in four functionals and with spin–orbit coupling, and its ions at that structure, its Hartree–Fock orbitals and its dipole in small fields, in PySCF (14 atoms): 946 s on 8 vCPUs (AMD EPYC).", "CCSD(T) in a quadruple-zeta basis, in PySCF, 6 runs (14 atoms): 604 to 9,615 s each on 32 vCPUs (AMD EPYC, Intel Xeon).", "search over the ions' shapes, conformers and spins, with the learned potential OrbMol-v2, 2 runs (13 to 14 atoms): 62 to 146 s each on 4 vCPUs (AMD EPYC).", "ωB97X-D3(BJ) relaxations of a cation, with its vibrations, and its single points in four functionals and with spin–orbit coupling, in PySCF (14 atoms): 735 s on 8 vCPUs (AMD EPYC).", "ωB97X-D3(BJ) relaxations of an anion, with its vibrations, and its single points in four functionals and with spin–orbit coupling, in PySCF (14 atoms): 855 s on 8 vCPUs (AMD EPYC).", "ωB97X-D3(BJ) relaxations of a neutral species, with its vibrations, and its single points in four functionals and with spin–orbit coupling, and its ions at that structure, its Hartree–Fock orbitals and its dipole in small fields, in PySCF, 2 runs (1 to 13 atoms): 47 to 669 s each on 4 vCPUs (AMD EPYC).", "CCSD(T) in a quadruple-zeta basis, in PySCF, 3 runs (1 atoms): 10 to 39 s each on 4 vCPUs (AMD EPYC).", "ωB97X-D3(BJ) relaxations of a cation, with its vibrations, and its single points in four functionals and with spin–orbit coupling, in PySCF, 2 runs (1 to 13 atoms): 18 to 481 s each on 4 vCPUs (AMD EPYC).", "ωB97X-D3(BJ) relaxations of an anion, with its vibrations, and its single points in four functionals and with spin–orbit coupling, in PySCF, 2 runs (1 to 13 atoms): 31 to 534 s each on 4 vCPUs (AMD EPYC).", "CCSD(T) in a quadruple-zeta basis, in PySCF, 6 runs (13 atoms): 183 to 767 s each on 8 vCPUs (AMD EPYC)."]}